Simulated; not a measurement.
{"formula": "Sn4As2P", "space_group": "I-42m", "property": "optical response and colour of a metal", "method": {"name": "r²SCAN+rVV10", "program": "dft", "known_error": "In our tests on 21 metals, its reflectance near 633 nm missed the measured one by 4 percentage points in the median, but by 19 to 28 in copper, TiN and AuAl₂, and in an earlier test by 38 in VN."}, "notes": ["The spectrum is that of independent particles, without local fields or spin–orbit coupling. The free electrons' damping isn't calculated, but taken as 0.1 eV. The transitions between bands are smeared by 0.1 eV, and their lifetimes, which would smooth peaks and dips, are left out.", "A reflectance is a flat surface's at normal incidence, and the colour is that of its mirror reflection in daylight. They and ε are means over polarisations. The film is free-standing and has that mean ε, and the sunlight is AM1.5G. The sphere is far smaller than the wavelength, and a value for a range is a mean over photon energy. The dip is the lowest clear local minimum from 390 to 750 nm, and its place is only rough.", "The lowest plasmon is taken as the first energy at which ε₁ rises through zero with an ε₂ under 2, or under 5 if that zero is sharp. The strongest peak of energy loss can lie far higher. Over 8 eV ε₁ often grazes zero, so the plasmon can be many eV wide, and another zero could have counted. Its energy hasn't been tested against measurement."], "values": {"unscreened_plasma_energy_of_free_electrons_eV": 3.37, "least_unscreened_plasma_energy_over_polarisations_eV": 3.22, "polarisation_of_plasmon_and_onset": "along c", "lowest_plasmon_eV": 15.01, "interband_onset_eV": null, "reflectance_percent": {"450 nm": 49, "550 nm": 45, "633 nm": 50, "650 nm": 51}, "permittivity_at_633_nm": {"ε1": 4.3, "ε2": 19}, "dip_in_reflectance": {"wavelength_nm": 550, "reflectance_percent": 45}, "interband_ε2": {"0.5 eV": 23, "0.75 eV": 9.9, "1 eV": 8.3, "1.25 eV": 12, "1.5 eV": 24, "2 eV": 18, "3 eV": 16, "5 eV": 8.4}, "colour_CIELAB": {"L*": 74, "a*": 3, "b*": -2, "C*": 3}, "sunlight_absorbed_by_an_opaque_piece_percent": 51, "daylight_through_a_10_nm_film_percent": 26, "width_of_hyperbolic_range_eV": 0.0, "absorption_of_a_small_sphere_in_water_um2_per_um3": {"400 to 700 nm": 12, "700 to 1350 nm": 4.0}, "mean_interband_ε2_from_800_to_2500_nm": 13}, "structure": {"cell": {"a": 5.801, "c": 11.469}, "sites": [["Sn", "8i", 0.2114, 0.2114, 0.4013], ["As", "4d", 0, 0.5, 0.25], ["P", "2a", 0, 0, 0]], "relaxed_in": "r²SCAN+rVV10", "starting_structure": "a calculated one from the Alexandria database"}, "ground_state": {"method": "r²SCAN+rVV10", "program": "dft", "energy_above_hull_meV_per_atom": 90, "magnetic_order": "none"}, "notes_on_the_results": {"notes": ["The free electrons' plasma energy is 3.37 eV (3.2 across c and 3.7 along c). The plasmon is given for light polarised along c, where the crystal conducts best. That polarisation's ε₁ first rises through zero at 0.78 eV, but with an ε₂ of 10 that is too damped to count as a plasmon. The lowest zero that is sharp, or has little loss, is the plasmon at 15.01 eV.", "Up to 8 eV, the mean ε₂ of the transitions between bands has a local peak of 24 at 1.6 eV. For light polarised along c, the ε₂ of the transitions between bands is already over 1 at 0.3 eV, the lowest energy that is looked at, so no onset is given. A clear window, in which it stays under 1 just above the plasmon, is looked for only where the plasmon lies under 5 eV.", "Between 0.5 and 5 eV, a small sphere of it in water absorbs with its most prominent peak at 0.84 eV, where its cross-section for each volume is 7.5 μm² per μm³ and ε is −1.9 + 10i for the polarisation that absorbs most. By 5 eV that cross-section has risen further, to 57. The sphere's plasmon needs ε₁ near −3.5 and a small ε₂.", "From 3.31 eV to 3.65 eV, ε₁ is negative for one polarisation and positive for another, and that is the widest of several such stretches. But to count as hyperbolic it has to be larger in size than ε₂ in both, and no such range is 0.05 eV wide. Within that stretch it comes nearest at 3.45 eV, where ε is 1.2 + 18i across c and −1.2 + 17i along c."]}, "run_times": {"this_property": ["r²SCAN+rVV10 single point with independent-particle optics (7 atoms, 392 k-points, 196-point k-mesh for the optics, 101 bands, k·p interpolation between the k-points): 73 s on 4 vCPUs (AMD EPYC)."]}}